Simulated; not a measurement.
{"formula": "RbMg4Sb3", "space_group": "P4/mmm", "property": "relaxed structure and formation energy", "method": {"name": "r²SCAN+rVV10", "program": "dft"}, "notes": ["A learned potential took the relaxation's first steps, and DFT finished it. No distortion of lower symmetry was looked for, except any that an order of spins or orbitals brings, so the crystal may be unstable against one.", "The values with spin–orbit coupling rest on a further run, with no atom moved. All the others leave it out.", "The hull is built from a list of measured and predicted phases of these elements, in the same method. Most of those were relaxed by a learned potential and then loosely by DFT, which in a few left the potential's cell as it was.", "A label such as Sb1 counts that element's sites, in the structure's order.", "The formation energy is relative to bcc Rb, hcp Mg and rhombohedral Sb.", "Our list of phases has no other structure of this formula, so none was compared.", "Without spin–orbit coupling, a narrow gap in r²SCAN+rVV10 of a compound of Sb, Te, Hg or Tl can be too wide as well as too narrow."], "values": {"formation_energy_eV_per_atom": -0.605, "energy_above_hull_meV_per_atom": 0, "cohesive_energy_eV_per_atom": 2.67, "band_gap_eV": 1.08, "gap_is_direct": false, "least_direct_gap_eV": 1.38, "density_g_per_cm3": 3.7, "volume_Å3_per_atom": 30.73, "magnetic_order": "none", "formation_energy_with_spin_orbit_eV_per_atom": -0.604, "band_gap_with_spin_orbit_eV": 0.99, "least_direct_gap_with_spin_orbit_eV": 1.23, "dimensions_of_bonding": 3, "is_polar": false, "nearest_neighbours_Å": {"Mg–Sb": 2.81, "Rb–Sb": 3.99}, "neighbours": {"Rb": "8 Sb at 3.99 Å, 8 Mg at 4.43 Å and 4 Rb at 4.69 Å", "Mg": "4 Sb (2 at 2.81 and 2 at 2.97 Å), 5 Mg (4 at 3.32 and 1 at 3.64 Å) and 2 Rb at 4.43 Å", "Sb1": "8 Mg at 2.97 Å [cube]", "Sb2": "4 Mg at 2.81 Å and 4 Rb at 3.99 Å"}, "lowest_mixture_of_other_formulas": [{"formula": "Rb2Mg5Sb4", "space_group": "Cmcm", "share_of_atoms": 0.688, "formation_energy_eV_per_atom": -0.656, "structure_is_by_analogy": true}, {"formula": "Mg3Sb2", "space_group": "Ia-3", "share_of_atoms": 0.312, "formation_energy_eV_per_atom": -0.492, "structure_is_from": "the Materials Project"}], "energy_above_that_mixture_meV_per_atom": 0}, "structure": {"cell": {"a": 4.693, "c": 11.161}, "sites": [["Rb", "1a", 0, 0, 0], ["Mg", "4i", 0, 0.5, 0.3368], ["Sb", "1b", 0, 0, 0.5], ["Sb", "2h", 0.5, 0.5, 0.1981]], "relaxed_in": "r²SCAN+rVV10", "before_relaxation": {"source": "a calculated one, made by putting other elements into a structure from the Materials Project or the Crystallography Open Database and relaxing it with the learned potential PET-OMat", "space_group": "P4/mmm", "cell": {"a": 4.761, "c": 11.282}, "sites": [["Rb", "1a", 0, 0, 0], ["Mg", "4i", 0, 0.5, 0.3383], ["Sb", "1b", 0, 0, 0.5], ["Sb", "2h", 0.5, 0.5, 0.1998]]}}, "notes_on_the_results": {"notes": ["The Mg₃Sb₂ in the mixture lies 7 meV per atom below its usual form, which is in space group P-3m1 (COD 1539534).", "The relaxed crystal is itself among the listed phases, one from OQMD.", "No moments survive from a start with parallel spins.", "The band gap is indirect, from a point near k = (0.08, 0.08, 0) to M. The least direct gap lies at Γ. Here k is in the reciprocal axes of the conventional cell."], "on_the_method": {"known_error": "On compounds with a large volume per atom in our tests, it missed measured formation enthalpies by 0.06 eV per atom and volumes by 1.7% on average. Its competing phases and elements may have used any of our builds. Put on one zero, their energies agreed within 0.13 meV per atom in nine of ten, but about one magnetic run in fifty ended in another state."}}, "run_times": {"relaxation_and_ground_state": ["r²SCAN+rVV10 single point, 3 runs (8 atoms): from 5 s (32 k-points) to 10 s (192 k-points) on 4 vCPUs (AMD EPYC), summing to 25 s.", "r²SCAN+rVV10 relaxation (8 atoms, 36 k-points, 4 steps): 9 s on 4 vCPUs (AMD EPYC).", "r²SCAN+rVV10 single point with band energies, 2 runs (8 atoms, 36 k-points): 7 s (bands at 27 k-points) and 10 s (bands at 40 k-points) on 4 vCPUs (AMD EPYC).", "r²SCAN+rVV10+SOC single point with band energies (8 atoms, 32 k-points, bands at 10 k-points): 6 s on 16 vCPUs (AMD EPYC).", "Together these used 5.0 vCPU-minutes."]}}